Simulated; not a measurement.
{"series": "On GaF₃(01-12) with one added GaF₃ unit, a reagent hands one CH₃ to one Ga atom, and leaves with one of the surface's halogen atoms", "what_changes": "the reagent", "about": "These values are gathered from the members' own records, and the series may have further members that aren't given here. A pair of members is compared in the methods that have both. The methods disagree on it if two put it in opposite orders, each by more than any stated margin, and it's otherwise too close to tell if one is within that margin. Signs are counted likewise. A percentage is null where the mean size is within the margin. Agreement between methods doesn't show that they're right.", "quantities": [{"quantity": "the adsorption energy, in eV", "methods_and_checks": ["A model of a step in thermal atomic layer etching. Materials and reagents are varied systematically, so this pair needn't be a known or workable etch. A star marks what is bound to the surface. Each gas is the one written molecule, though some would condense or form dimers, as those of Al and Ga do strongly. Plane-wave PAW DFT on slabs in the DFT code, with no zero-point terms. A learned potential proposed the structures, r²SCAN+rVV10 converged them, and any other method is a single point on those. This sort missed our check against the temperatures at which chlorosilanes begin to exchange Cl for F on fluoride powders, which tests only an order. Over 14 cases, the path's highest point over the free reagent in r²SCAN+rVV10 put 16 of 22 like pairs (73%) in the measured order, where the mark was 75% and chance gives 50%. No other reagent or sort of surface was tested. Si(CH₃)₄, which doesn't react, lay above SiCl₄ on 5 of the 5 fluorides that have both values, where the mark was 5 of 6. No single step's measured barrier was found. RPBE has no dispersion term, so can put a state that dispersion binds, as it does a large adsorbed molecule, far too high. The methods' agreement is therefore also counted without it. A search with twice the effort and another seed led DFT to a highest saddle or a product over 0.1 eV lower in 8 of 28 repeated cases (by up to 1.19 eV), and to another sort of outcome in 3. On bare oxides alone, it found a lower one in 4 of 7. "], "members": [{"member": "AlCl(CH₃)₂", "note": "F* + AlCl(CH₃)₂ → CH₃* + AlFCl(CH₃). The gas is bound as an adduct, by its Al to the surface's F. Its own record lists a doubt.", "r²SCAN+rVV10": -2.34, "HSE06-D3(BJ)": -2.21, "rev-vdW-DF2": -2.02, "RPBE": -1.07}, {"member": "Si(CH₃)₄", "note": "F* + Si(CH₃)₄ → CH₃* + SiF(CH₃)₃. Its own record lists a doubt.", "r²SCAN+rVV10": -1.07, "HSE06-D3(BJ)": -0.94, "rev-vdW-DF2": -0.86, "RPBE": 0.15, "ωB97M-V": -0.96}], "agreement": {"margin": 0.03, "all methods but RPBE": {"on_each_member's_sign": {"agree": 2, "disagree": 0}, "on_each_pair's_order": {"agree": 1, "disagree": 0}}, "all methods": {"on_each_member's_sign": {"agree": 1, "disagree": 1}, "on_each_pair's_order": {"agree": 1, "disagree": 0}}, "HSE06-D3(BJ) against r²SCAN+rVV10": {"on_each_member's_sign": {"agree": 2, "disagree": 0}, "on_each_pair's_order": {"agree": 1, "disagree": 0}, "mean_difference": 0.13, "mean_absolute_difference_as_percent_of_the_mean_size": 7.6, "mean_absolute_difference_in_changes_between_members_as_percent_of_their_mean_size": 0.0}, "rev-vdW-DF2 against r²SCAN+rVV10": {"on_each_member's_sign": {"agree": 2, "disagree": 0}, "on_each_pair's_order": {"agree": 1, "disagree": 0}, "mean_difference": 0.265, "mean_absolute_difference_as_percent_of_the_mean_size": 15.5, "mean_absolute_difference_in_changes_between_members_as_percent_of_their_mean_size": 8.7}, "RPBE against r²SCAN+rVV10": {"on_each_member's_sign": {"agree": 1, "disagree": 1}, "on_each_pair's_order": {"agree": 1, "disagree": 0}, "mean_difference": 1.24, "mean_absolute_difference_as_percent_of_the_mean_size": 73.0, "mean_absolute_difference_in_changes_between_members_as_percent_of_their_mean_size": 3.9}}}, {"quantity": "the reaction energy, in eV", "methods_and_checks": ["A model of a step in thermal atomic layer etching. Materials and reagents are varied systematically, so this pair needn't be a known or workable etch. A star marks what is bound to the surface. Each gas is the one written molecule, though some would condense or form dimers, as those of Al and Ga do strongly. Plane-wave PAW DFT on slabs in the DFT code, with no zero-point terms. A learned potential proposed the structures, r²SCAN+rVV10 converged them, and any other method is a single point on those. This sort missed our check against the temperatures at which chlorosilanes begin to exchange Cl for F on fluoride powders, which tests only an order. Over 14 cases, the path's highest point over the free reagent in r²SCAN+rVV10 put 16 of 22 like pairs (73%) in the measured order, where the mark was 75% and chance gives 50%. No other reagent or sort of surface was tested. Si(CH₃)₄, which doesn't react, lay above SiCl₄ on 5 of the 5 fluorides that have both values, where the mark was 5 of 6. No single step's measured barrier was found. RPBE has no dispersion term, so can put a state that dispersion binds, as it does a large adsorbed molecule, far too high. The methods' agreement is therefore also counted without it. A search with twice the effort and another seed led DFT to a highest saddle or a product over 0.1 eV lower in 8 of 28 repeated cases (by up to 1.19 eV), and to another sort of outcome in 3. On bare oxides alone, it found a lower one in 4 of 7. "], "members": [{"member": "AlCl(CH₃)₂", "note": "F* + AlCl(CH₃)₂ → CH₃* + AlFCl(CH₃). Its own record lists a doubt.", "r²SCAN+rVV10": -1.46, "HSE06-D3(BJ)": -1.47, "rev-vdW-DF2": -1.57, "RPBE": -1.53}, {"member": "Si(CH₃)₄", "note": "F* + Si(CH₃)₄ → CH₃* + SiF(CH₃)₃. The surface after is in the lowest form that was found with the ligand on that atom, and not the path's own. r²SCAN+rVV10 chose that product, and in RPBE the path's own is lower. Its own record lists a doubt.", "r²SCAN+rVV10": -1.14, "rev-vdW-DF2": -1.23, "RPBE": -1.21, "HSE06-D3(BJ)": -1.16, "ωB97M-V": -1.2}], "agreement": {"margin": 0.03, "all methods but RPBE": {"on_each_member's_sign": {"agree": 2, "disagree": 0}, "on_each_pair's_order": {"agree": 1, "disagree": 0}}, "all methods": {"on_each_member's_sign": {"agree": 2, "disagree": 0}, "on_each_pair's_order": {"agree": 1, "disagree": 0}}, "HSE06-D3(BJ) against r²SCAN+rVV10": {"on_each_member's_sign": {"agree": 2, "disagree": 0}, "on_each_pair's_order": {"agree": 1, "disagree": 0}, "mean_difference": -0.015, "mean_absolute_difference_as_percent_of_the_mean_size": 1.2, "mean_absolute_difference_in_changes_between_members_as_percent_of_their_mean_size": 3.1}, "rev-vdW-DF2 against r²SCAN+rVV10": {"on_each_member's_sign": {"agree": 2, "disagree": 0}, "on_each_pair's_order": {"agree": 1, "disagree": 0}, "mean_difference": -0.1, "mean_absolute_difference_as_percent_of_the_mean_size": 7.7, "mean_absolute_difference_in_changes_between_members_as_percent_of_their_mean_size": 6.3}, "RPBE against r²SCAN+rVV10": {"on_each_member's_sign": {"agree": 2, "disagree": 0}, "on_each_pair's_order": {"agree": 1, "disagree": 0}, "mean_difference": -0.07, "mean_absolute_difference_as_percent_of_the_mean_size": 5.4, "mean_absolute_difference_in_changes_between_members_as_percent_of_their_mean_size": 0.0}}}]}